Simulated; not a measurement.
{"formula": "Bi4As2Se3", "space_group": "P-3m1", "property": "relaxed structure and formation energy", "method": {"name": "r²SCAN+rVV10", "program": "dft", "known_error": "On layered crystals in our tests, it missed measured formation enthalpies by 0.08 eV per atom and volumes by 1.9% on average. Its competing phases and elements may have used any of our builds. Put on one zero, their energies agreed within 0.13 meV per atom in nine of ten, but about one magnetic run in fifty ended in another state."}, "notes": ["The hull is built from a list of measured and predicted phases of these elements, in the same method. Most of those were relaxed by a learned potential and then loosely by DFT, which in a few left the potential's cell as it was.", "Without spin–orbit coupling, which lowers free atoms of Tl, Pb, Bi and Po, the cohesive energy is too high.", "A label such as Bi1 counts that element's sites, in the structure's order.", "The formation energy is relative to rhombohedral Bi, grey As and trigonal Se.", "Our list of phases has no other structure of this formula, so none was compared.", "Without spin–orbit coupling, the gap in r²SCAN+rVV10 of a compound of Pb, Bi or Po can be far wider than the real one, as it is in PbTe and Bi₂Te₃.", "With spin–orbit coupling a gap in r²SCAN+rVV10 is usually too narrow, so it needn't be nearer the real one than the gap without."], "caution": "Some of these results are doubtful; see the notes after them.", "structure": {"cell": {"a": 4.174, "c": 16.699}, "sites": [["Bi", "2c", 0, 0, 0.3271], ["Bi", "2d", "1/3", "2/3", 0.1155], ["As", "2d", "1/3", "2/3", 0.7899], ["Se", "1a", 0, 0, 0], ["Se", "2d", "1/3", "2/3", 0.4187]], "relaxed_in": "r²SCAN+rVV10", "before_relaxation": {"source": "a calculated one from the Alexandria database", "space_group": "P-3m1", "cell": {"a": 4.217, "c": 17.328}, "sites": [["Bi", "2c", 0, 0, 0.3185], ["Bi", "2d", "1/3", "2/3", 0.1123], ["As", "2d", "1/3", "2/3", 0.7952], ["Se", "1a", 0, 0, 0], ["Se", "2d", "1/3", "2/3", 0.4076]]}}, "values": {"formation_energy_eV_per_atom": -0.234, "energy_above_hull_meV_per_atom": 30, "cohesive_energy_eV_per_atom": 2.95, "band_gap_eV": 0.49, "gap_is_direct": true, "least_direct_gap_eV": 0.49, "density_g_per_cm3": 8.06, "volume_Å3_per_atom": 27.99, "magnetic_order": "none", "formation_energy_with_spin_orbit_eV_per_atom": -0.14, "band_gap_with_spin_orbit_eV": 0.0, "states_at_fermi_level_with_spin_orbit_per_eV_per_atom": null, "dimensions_of_bonding": 2, "is_polar": false, "nearest_neighbours_Å": {"Bi–Se": 2.85, "Bi–As": 2.88}, "neighbours": {"Bi1": "3 Se at 2.85 Å and 3 As at 3.10 Å [BiSe₃As₃ octahedron, angles 85 to 94°]", "Bi2": "3 As at 2.88 Å and 3 Se at 3.09 Å [BiAs₃Se₃ octahedron, angles 85 to 93°]", "As": "6 Bi (3 at 2.88 and 3 at 3.10 Å)", "Se1": "6 Bi at 3.09 Å", "Se2": "3 Bi at 2.85 Å"}, "lowest_mixture_of_other_formulas": [{"formula": "Bi2Se3", "space_group": "R-3m", "share_of_atoms": 0.556, "formation_energy_eV_per_atom": -0.439, "structure_is_from": "the Materials Project"}, {"formula": "BiAs", "space_group": "R3m", "share_of_atoms": 0.444, "formation_energy_eV_per_atom": -0.046, "structure_is_by_analogy": true}], "energy_above_that_mixture_meV_per_atom": 30}, "notes_on_the_results": {"notes": ["DFT reaches this structure both by itself and after a learned potential has taken the relaxation's first steps. No distortion of lower symmetry was looked for, except any that an order of spins or orbitals brings, so the crystal may be unstable against one.", "The values with spin–orbit coupling rest on a further run, with no atom moved. All the others leave it out. In our tests on four compounds of Pb, formation energies lay 0.12 eV per atom below measured enthalpies on average without the coupling, and 0.03 below with it. Its states at the Fermi level have no value with spin–orbit coupling, since the mesh of k-points doesn't resolve so few.", "With a gap as narrow as this crystal's, r²SCAN+rVV10 can put the wrong valley lowest, as it does in Ge.", "Through its 3 As and 3 Se, Bi1 shares edges with 9 Bi, and corners with 3 Bi (Bi–As–Bi 174°). Through its 3 As and 3 Se, Bi2 shares edges with 12 Bi, and corners with 6 Bi (Bi–As/Se–Bi 174 to 180°).", "The strongest bonds, judged by their lengths, form layers, and the shortest contact between those is Se–Se at 3.63 Å.", "No moments survive from a start with parallel spins.", "The band gap is direct, at Γ.", "With spin–orbit coupling it has no gap, as the valence and conduction bands touch."]}, "run_times": {"relaxation_and_ground_state": ["The learned potential PET-MAD, first guess at the structure, which DFT may not use (9 atoms): 11 s on 4 vCPUs (AMD EPYC).", "r²SCAN+rVV10 single point, 3 runs (9 atoms): from 7 s to 8 s (both of those: 36 k-points, spin-polarised) on 4 vCPUs, summing to 22 s.", "r²SCAN+rVV10 relaxation (9 atoms, 98 k-points, 8 steps): 31 s on 16 vCPUs (AMD EPYC).", "r²SCAN+rVV10 relaxation, 2 runs (9 atoms): 9 s (36 k-points, 7 steps) and 15 s (225 k-points, 5 steps) on 4 vCPUs (AMD EPYC 9R45).", "r²SCAN+rVV10 single point with band energies, 2 runs (9 atoms, 144 k-points): 10 s (bands at 35 k-points) and 19 s (bands at 95 k-points) on 4 vCPUs.", "r²SCAN+rVV10+SOC single point with band energies (9 atoms, 72 k-points, bands at 8 k-points): 7 s on 16 vCPUs (AMD EPYC).", "r²SCAN+rVV10+SOC single point with density of states (9 atoms, 98 k-points, 784-point k-mesh for the density of states): 87 s on 16 vCPUs (AMD EPYC).", "Together these used 39 vCPU-minutes."]}}